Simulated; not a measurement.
{"film": "amorphous In–Ga–Zn oxide (In:Ga:Zn = 1:3:6)", "defect": "an oxygen vacancy", "method": "Plane-wave PAW DFT in VASP 6.6.1, with the potentials In_d, Ga_d_GW, Zn, O and H, at 450 eV, in a periodic amorphous cell of about 72 metal atoms, made self-consistent at the one k-point (¼, ¼, ¼). Each run begins with a rough one in PBEsol, which in a charged cell gives a BRMIX warning, as it starts from neutral atoms. Every run is a single point at a structure that r²SCAN relaxed in our DFT code, in a cell that a learned potential had quenched. A defect's structure is a minimum from a search about one site. It needn't be the lowest there, nor its charge the stable one. The cell has one defect for about 100 O, and a uniform background cancels any charge. Its O are matched to the perfect film's by the least movement, which also names any vacant site, and a distance from the defect is from the nearest of that site and its H. r²SCAN and LAK are meta-GGAs, and HSE06 is a screened hybrid. A hyperfine coupling, as ESR or ENDOR sees it, is between the cell's one unpaired electron and a nucleus, with the atoms at rest, scalar relativity and no spin–orbit coupling. It has an isotropic (Fermi contact) part and a dipolar one, and its principal values include both. The core's polarisation is included for O, and left out for the metals. The nuclear g-factors are 5.586 for ¹H, −0.758 for ¹⁷O, 1.231 for ¹¹⁵In, 1.344 for ⁶⁹Ga and 0.350 for ⁶⁷Zn, from PySCF's table. An atom's spin is that within its own sphere, so the atoms' spins add up to less than one, and H's small sphere holds only about 37% of a neutral H atom's. The spread is the share of the atoms over which the spin lies, by the participation ratio of their spins' sizes. The pattern's standard deviation is that in field of all the ESR lines together, resolved splittings included, from the couplings of all the cell's In, Ga and H, taken as those isotopes, over all directions, at a g of 2 and in a much greater field. It isn't one line's width, and where one nucleus gives most of it, ESR may see separate lines. In, Ga and Zn count as bonded to O within 2.65, 2.35 and 2.5 Å, and to H within 2.45, 2.2 and 2.25, and H to O within 1.3.", "film's_making": "The film is modelled by 8 cubic, periodic and stoichiometric cells of 154 atoms, with no surface and no hydrogen of their own. A learned potential cooled each from a melt, at 10 K/ps from 1,900 to 700 K, at no pressure. r²SCAN relaxed the cells to zero pressure, though a cube keeps a shear stress of about 1 GPa, and aged them: it put a vacancy (neutral, and +2) or a proton at each O, or a hydride beside each metal atom, relaxed, undid that and relaxed again, and kept any form that was over 0.04 eV lower with no O–O or metal–metal bond. A wider search can still find lower ones. A sputtered or ALD film isn't made so, and its structure may differ.", "known_errors": "Such a form is almost never the stable one, and many sites have none. Of about 2,100, 99% lay over the mean of the two neighbouring charges in HSE06, and a neutral H atom by 1.7 to 3.2 eV. In eight small radicals in r²SCAN, each element's largest principal values were on average within 3% of those of PySCF with all electrons. In another, whose spin lies in a p orbital of O, r²SCAN's isotropic part there was 50% too large, and HSE06's 4%. At a Zn with spin in its d shell, the core's term that is left out can exceed the isotropic coupling. In six defects' cells in r²SCAN, four k-points moved the largest isotropic coupling by at most 3%, though in three the gap closed, so a larger cell, which wasn't tried, might not hold the electron so. LAK's and HSE06's values are at r²SCAN's structure, and would differ at their own. No second code has repeated a film.", "lab_check": "Against the largest principal values at ten nuclei, of interstitial Zn in ZnSe, H in CaF₂, muonium in MgO and the radicals ZnH, GaO and InO, HSE06's median miss was 5%, with eight within 30%, which passes our bars of 15% and three quarters. r²SCAN's was 5%, and LAK's 6%. But the only Ga and In among them, in GaO and InO, were 46 and 68% too small in HSE06, 30 and 44% in r²SCAN, and 10 and 12% in LAK. We found no measured coupling of a vacancy, or in a film.", "series": "Hyperfine couplings: oxygen vacancies in amorphous In–Ga–Zn oxide (In:Ga:Zn = 1:3:6)", "cell": {"name": "cell 2, site 146", "atoms_with_no_defect": "In7 Ga21 Zn42 O84", "side_Å": 12.38, "film's_density_g/cm³": 5.44}, "charge": "+1", "metals_about_the_vacant_site_in_the_perfect_film": "GaZn2", "atoms_within_4_Å_of_the_defect_or_described_below,_by_their_numbers_in_this_cell,_xyz_in_Å": "the vacant site: 0.00 0.00 0.00; Zn 64: 0.38 -1.63 -0.42; Ga 8: 0.75 1.04 -1.17; Zn 48: -0.44 -0.44 2.21; O 144: 1.04 2.04 1.30; O 110: -1.98 -0.73 -1.57; Zn 57: -1.03 2.26 0.91; O 136: 0.15 -2.09 1.61; O 101: -1.60 1.00 2.29; O 116: 0.08 2.76 -1.12; O 113: 2.37 -1.84 0.12; O 99: 2.60 1.07 -1.19; O 141: 0.40 0.71 -2.99; Ga 26: -3.13 0.45 -0.79; O 103: -2.48 2.13 -0.49; O 71: -0.35 -3.01 -1.47; O 90: -2.38 -2.64 0.89; Ga 24: 1.99 1.45 2.74; O 93: 0.75 0.34 3.59; In 1: 3.71 -0.03 0.18; Ga 11: 1.95 -2.68 1.75; Zn 39: -1.57 -0.07 -3.42; In 0: -2.47 -2.83 -1.18; O 98: 3.28 0.28 2.16; In 6: 1.24 4.47 -1.87", "about_this_form": ["A wider search in r²SCAN has since found a lower form at this site and charge."], "electrons": "one more than O²⁻, OH⁻, H⁻ and H₂ need", "spin's_spread": {"r²SCAN": 0.054, "LAK": 0.051, "HSE06": 0.045}, "atom_with_the_most_spin_in_its_sphere": {"r²SCAN": "Ga 8", "LAK": "Ga 8", "HSE06": "Ga 8"}, "nuclei,_which_are_any_H_and_the_atoms_with_the_most_spin_or_contact_density": [{"nucleus": "⁶⁹Ga of atom 8", "neighbours": "O at 1.85, 1.85 and 1.88 Å; nearest metal Zn at 2.79 Å", "from_the_defect_Å": 1.74, "in_the_perfect_film": "O at 1.79, 1.84, 1.84 and 1.88 Å; nearest metal Zn at 2.94 Å", "moved_from_there_Å": 0.09, "spin_in_s,_p_and_d": {"r²SCAN": "0.077 0.101 0.007", "LAK": "0.080 0.102 0.006", "HSE06": "0.083 0.107 0.009"}, "isotropic_coupling_MHz": {"r²SCAN": 1465, "LAK": 1528, "HSE06": 1542}, "principal_values_MHz": {"r²SCAN": [1399, 1400, 1596], "LAK": [1458, 1460, 1668], "HSE06": [1471, 1473, 1680]}}, {"nucleus": "⁶⁷Zn of atom 64", "neighbours": "O at 1.89, 2.07 and 2.10 Å; nearest metal Ga at 2.79 Å", "from_the_defect_Å": 1.72, "in_the_perfect_film": "O at 1.87, 1.90, 2.10 and 2.14 Å; nearest metal Ga at 2.82 Å", "moved_from_there_Å": 0.21, "spin_in_s,_p_and_d": {"r²SCAN": "0.044 0.043 0.011", "LAK": "0.045 0.045 0.010", "HSE06": "0.048 0.045 0.009"}, "isotropic_coupling_MHz": {"r²SCAN": 199, "LAK": 193, "HSE06": 207}, "principal_values_MHz": {"r²SCAN": [189, 193, 216], "LAK": [182, 186, 210], "HSE06": [196, 200, 224]}}, {"nucleus": "¹⁷O of atom 141", "neighbours_(and_how_many_O_each_metal_has)": "Ga at 1.88 Å (3 O), Zn at 2.04 Å (4 O), Zn at 2.10 Å (4 O), Zn at 2.16 Å (5 O)", "from_the_defect_Å": 3.1, "in_the_perfect_film": "Ga at 1.88 Å (4 O), Zn at 2.03 Å (4 O), Zn at 2.09 Å (4 O), Zn at 2.16 Å (5 O)", "moved_from_there_Å": 0.02, "spin_in_s,_p_and_d": {"r²SCAN": "0.004 0.066 0.000", "LAK": "0.004 0.068 0.000", "HSE06": "0.004 0.064 0.000"}, "isotropic_coupling_MHz": {"r²SCAN": -31.0, "LAK": -34.5, "HSE06": -30.9}, "principal_values_MHz": {"r²SCAN": [-17.8, -18.0, -57.1], "LAK": [-21.8, -22.2, -59.4], "HSE06": [-17.7, -18.1, -56.8]}}, {"nucleus": "¹⁷O of atom 110", "neighbours_(and_how_many_O_each_metal_has)": "Ga at 1.82 Å (4 O), Zn at 2.00 Å (5 O), In at 2.19 Å (5 O)", "from_the_defect_Å": 2.64, "in_the_perfect_film": "Ga at 1.80 Å (4 O), Zn at 1.96 Å (5 O), In at 2.14 Å (5 O)", "moved_from_there_Å": 0.32, "spin_in_s,_p_and_d": {"r²SCAN": "0.004 0.050 0.000", "LAK": "0.004 0.051 0.000", "HSE06": "0.004 0.044 0.000"}, "isotropic_coupling_MHz": {"r²SCAN": -29.9, "LAK": -32.6, "HSE06": -28.6}, "principal_values_MHz": {"r²SCAN": [-20.2, -20.3, -49.3], "LAK": [-23.2, -23.2, -51.5], "HSE06": [-19.9, -20.0, -46.0]}}, {"nucleus": "⁶⁷Zn of atom 48", "neighbours": "O at 1.85, 1.86 and 1.98 Å; nearest metal Zn at 2.73 Å", "from_the_defect_Å": 2.29, "in_the_perfect_film": "O at 1.93, 1.95, 2.00 and 2.01 Å; nearest metal Zn at 2.81 Å", "moved_from_there_Å": 0.32, "spin_in_s,_p_and_d": {"r²SCAN": "-0.002 0.000 0.006", "LAK": "-0.002 -0.001 0.005", "HSE06": "-0.001 0.000 0.004"}, "isotropic_coupling_MHz": {"r²SCAN": -7.4, "LAK": -7.9, "HSE06": -6.4}, "principal_values_MHz": {"r²SCAN": [-6.5, -6.9, -8.7], "LAK": [-7.0, -7.5, -9.3], "HSE06": [-5.5, -6.2, -7.6]}}, {"nucleus": "¹¹⁵In of atom 6", "neighbours": "O at 2.08, 2.10, 2.19, 2.23, 2.25 and 2.30 Å; nearest metal Ga at 3.02 Å", "from_the_defect_Å": 5.0, "in_the_perfect_film": "O at 2.07, 2.10, 2.14, 2.24, 2.25 and 2.30 Å; nearest metal Ga at 3.03 Å", "moved_from_there_Å": 0.02, "spin_in_s,_p_and_d": {"r²SCAN": "0.001 0.001 0.000", "LAK": "0.001 0.001 0.000", "HSE06": "0.001 0.001 0.000"}, "isotropic_coupling_MHz": {"r²SCAN": 26.1, "LAK": 22.8, "HSE06": 25.0}, "principal_values_MHz": {"r²SCAN": [24.8, 25.1, 28.4], "LAK": [21.4, 21.7, 25.3], "HSE06": [23.6, 23.9, 27.4]}}], "ESR_pattern's_standard_deviation_mT": {"whole": {"r²SCAN": 58.7, "LAK": 61.3, "HSE06": 61.8}, "without_the_nucleus_that_adds_most": {"r²SCAN": 3.5, "LAK": 3.4, "HSE06": 3.4}}, "run_times": ["r²SCAN single point with spin, and hyperfine couplings, in VASP (153 atoms): 946 s on 16 vCPUs (Intel Xeon).", "LAK single point with spin, and hyperfine couplings, in VASP (153 atoms): 1,837 s on 16 vCPUs (Intel Xeon).", "HSE06 single point with spin, and hyperfine couplings, in VASP (153 atoms): 3,305 s on 32 vCPUs (AMD EPYC)."]}